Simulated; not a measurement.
{"formula": "KNaTeO3·3H2O", "space_group": "P31c", "property": "elastic stiffness", "method": {"name": "r²SCAN, from the stresses under strains of about 1% with the atoms relaxed, at 0 K", "program": "dft", "known_error": "In our tests of r²SCAN on semiconductors and insulators without moments, the bulk modulus was typically 6% from the measured one (167 crystals), and the shear modulus 4%, mostly too high (57)."}, "notes": ["The constants are the independent ones, in Voigt's notation, with x along a and y in the plane of a and b.", "The first three moduli are a polycrystal's, as Hill's means of Reuss's and Voigt's bounds, and they give the sound speeds and the Debye temperature. The hydrostatic bulk modulus is a single crystal's, in the limit of zero pressure. The minimum conductivity is Cahill's estimate of what vibrations alone would carry in the same solid fully disordered, at high temperature, and isn't the crystal's.", "An elastically stable crystal can still have unstable vibrations.", "The values leave out spin–orbit coupling.", "The remaining notes are on the crystal's structure and ground state.", "The gap in r²SCAN is typically 20 to 30% too narrow, by our tests."], "structure": {"cell": {"a": 6.518, "c": 8.863}, "sites": [["K", "2b", "1/3", "2/3", 0], ["Na", "2b", "1/3", "2/3", 0.4283], ["H", "6c", 0.0232, 0.4319, 0.707], ["H", "6c", 0.0565, 0.6829, 0.6971], ["Te", "2a", 0, 0, 0.4694], ["O", "6c", 0.0049, 0.5491, 0.2648], ["O", "6c", 0.0937, 0.2888, 0.5657]], "relaxed_in": "r²SCAN", "starting_structure": "a measured one from the Crystallography Open Database"}, "values": {"bulk_modulus_GPa": 28.6, "shear_modulus_GPa": 17.0, "young_modulus_GPa": 42.6, "poisson_ratio": 0.25, "elastically_stable": true, "elastic_constants_GPa": {"C11": 52.4, "C12": 15.3, "C13": 20.2, "C33": 42.1, "C44": 18.7, "C15": -0.1}, "density_g_per_cm3": 2.97, "hydrostatic_bulk_modulus_GPa": 28.6, "bulk_modulus_bounds_GPa": [28.6, 28.7], "shear_modulus_bounds_GPa": [16.7, 17.3], "universal_anisotropy_index": 0.17, "bulk_over_shear_modulus": 1.69, "young_moduli_along_x_y_z_GPa": [42.0, 42.0, 30.0], "linear_compressibilities_along_x_y_z_per_TPa": [10.8, 10.8, 13.4], "longitudinal_sound_speed_km_per_s": 4.16, "transverse_sound_speed_km_per_s": 2.39, "mean_sound_speed_km_per_s": 2.66, "debye_temperature_K": 357, "minimum_lattice_thermal_conductivity_W_per_m_K": 1.0}, "ground_state": {"method": "r²SCAN", "program": "dft", "energy_above_hull_meV_per_atom": 0, "magnetic_order": "none"}, "run_times": {"this_property": ["r²SCAN relaxation in a fixed cell for the elastic constants, 5 runs (30 atoms, 81 k-points): from 12 s (3 steps) to 54 s (5 steps) on 16 vCPUs (AMD EPYC), summing to 2.9 min."]}}